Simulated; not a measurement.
{"formula": "HfNb3Al2C2", "space_group": "P3m1", "property": "orbital make-up of the electronic states", "method": {"name": "r²SCAN, with Löwdin's projections of the states", "program": "our DFT code", "known_error": "In our tests on 61 crystals, our DFT code and VASP agreed within 0.05 eV on a centre and 1 point on a share nine times in ten, but another choice of orbitals often changes a share by 10 to 60% of itself, and typically moves a centre by 0.1 eV, or by 0.3 for an early metal's d and 0.7 for a metal's p."}, "notes": ["Our DFT code projects the states on free atoms' orbitals, made orthogonal by Löwdin's method, and our own script averages over energy, so counts and shares are approximate.", "A shell's centre is the mean energy of the middle 80% of its filled states, over all its element's atoms, and its marks are the means around their 10% and 90% points. Its count includes its share of the bonds, so a formally empty shell has one too.", "Energies are from the Fermi level, and states are counted down to −17 eV. A shell may have gaps between its marks, so its centre is a mean and needn't be a level. Weight in a distant band can pull a mark far out, and the centre too.", "Densities of states are of both spins, and are converged to about 5%, except beside narrow peaks and in dips. Those at the Fermi level are averaged over about 0.1 eV, so beside a steep edge they take in its tail.", "The rest of the states lies in shells that aren't named, such as most elements' outer s, or in no orbital, as between the atoms. Most metals' empty p shells aren't projected on, so their neighbours' counts and shares take in part of that weight.", "These states are calculated without spin–orbit coupling, which would split Hf 5d."], "values": {"filled_shells": {"Hf 5d": {"electrons_per_atom": 3.0, "centre_eV": -3.02, "lower_mark_eV": null, "upper_mark_eV": -0.7}, "Nb 4d": {"electrons_per_atom": 4.1, "centre_eV": -3.08, "lower_mark_eV": -7.3, "upper_mark_eV": -0.8}, "Al 3p": {"electrons_per_atom": 2.2, "centre_eV": -2.85, "lower_mark_eV": -6.5, "upper_mark_eV": -1.1}, "C 2p": {"electrons_per_atom": 3.2, "centre_eV": -4.41, "lower_mark_eV": -5.9, "upper_mark_eV": -2.8}}, "states_at_the_fermi_level_per_eV_per_atom": 0.37, "mean_states_per_eV_per_atom_in_ranges_from_the_fermi_level": {"−1.5 to 0 eV": 0.41, "−0.3 to 0 eV": 0.33, "0 to 0.3 eV": 0.35, "0 to 1.5 eV": 0.45}, "shares_at_the_fermi_level_percent": {"Nb 4d": 62, "Hf 5d": 20, "Al 3p": 9, "C 2p": 5, "the rest": 4}, "states_at_the_fermi_level_per_eV_per_atom_of_its_element": {"Hf 5d": 0.58, "Nb 4d": 0.61, "Al 3p": 0.13, "C 2p": 0.071}}, "structure": {"cell": {"a": 3.135, "c": 14.084}, "sites": [["Hf", "1a", 0, 0, 0], ["Nb", "1a", 0, 0, 0.3264], ["Nb", "1b", "1/3", "2/3", 0.502], ["Nb", "1b", "1/3", "2/3", 0.819], ["Al", "1a", 0, 0, 0.6601], ["Al", "1b", "1/3", "2/3", 0.1682], ["C", "1c", "2/3", "1/3", 0.414], ["C", "1c", "2/3", "1/3", 0.9072]], "relaxed_in": "r²SCAN", "starting_structure": "a calculated one, made by putting other elements into a structure from the Materials Project or the Crystallography Open Database and relaxing it with the learned potential PET-OMat"}, "ground_state": {"method": "r²SCAN", "program": "our DFT code", "energy_above_hull_meV_per_atom": 45, "magnetic_order": "none"}, "notes_on_the_results": {"notes": ["Part of Hf 5d lies far down, among the s bands, which pull its lower mark down to −8.2 eV, so that isn't given as a value.", "Within 1.5 eV of the Fermi level the density of states, per eV and atom and averaged over about 0.1 eV, is highest (0.82) at −1.30 eV. It stays above half of that from −2.78 to −0.93 eV, which reaches beyond those 1.5 eV. Within 1.5 eV of the Fermi level it is lowest (0.26) at −0.65 eV."]}, "run_times": {"this_property": ["Our DFT code, r²SCAN single point with density of states (8 atoms, 507 k-points, 2,880-point k-mesh for the density of states): 20 s on 16 vCPUs (AMD EPYC)."]}}